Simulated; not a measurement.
{"formula": "K8H3Br4Cl", "space_group": "R-3m", "property": "orbital make-up of the electronic states", "method": {"name": "r²SCAN+rVV10, with Löwdin's projections of the states", "program": "our DFT code", "known_error": "In our tests on 61 crystals, our DFT code and VASP agreed within 0.05 eV on a centre and 1 point on a share nine times in ten, but another choice of orbitals often changes a share by 10 to 60% of itself, and typically moves a centre by 0.1 eV, or by 0.3 for an early metal's d and 0.7 for a metal's p."}, "notes": ["Our DFT code projects the states on free atoms' orbitals, made orthogonal by Löwdin's method, and our own script averages over energy, so counts and shares are approximate.", "A shell's centre is the mean energy of the middle 80% of its filled states, over all its element's atoms, and its marks are the means around their 10% and 90% points. Its count includes its share of the bonds, so a formally empty shell has one too.", "Energies are from the valence-band top, and states are counted down to −12 eV, or −17 for K 3p, Br 4p and Cl 3p. A shell may have gaps between its marks, so its centre is a mean and needn't be a level. Weight in a distant band can pull a mark far out, and the centre too.", "The shares of the highest filled and the lowest empty state are means over any states that are degenerate with them. Those within 0.3 eV can differ, since a flatter band nearby can outweigh that state.", "These states are calculated without spin–orbit coupling, which would split Br 4p.", "The remaining notes are on the crystal's structure and ground state.", "The gap in r²SCAN+rVV10 is typically 20 to 30% too narrow, by our tests."], "caution": "Some of these results are doubtful; see the notes after them.", "structure": {"cell": {"a": 8.778, "c": 21.666}, "sites": [["K", "6c", 0, 0, 0.2401], ["K", "18h", 0.1621, 0.8379, 0.092], ["H", "9d", 0.5, 0, 0.5], ["Br", "3a", 0, 0, 0], ["Br", "9e", 0.5, 0, 0], ["Cl", "3b", 0, 0, 0.5]], "relaxed_in": "r²SCAN+rVV10", "starting_structure": "a calculated one from the Alexandria database"}, "values": {"filled_shells": {"K 3p": {"electrons_per_atom": 6.0, "centre_eV": -12.8, "lower_mark_eV": -12.9, "upper_mark_eV": -12.6}, "H 1s": {"electrons_per_atom": 1.6, "centre_eV": -0.12, "lower_mark_eV": -0.3, "upper_mark_eV": 0.0}, "Br 4p": {"electrons_per_atom": 5.8, "centre_eV": -1.85, "lower_mark_eV": -2.3, "upper_mark_eV": -1.4}, "Cl 3p": {"electrons_per_atom": 5.8, "centre_eV": -2.62, "lower_mark_eV": -2.7, "upper_mark_eV": -2.1}}, "shares_within_0.3_eV_of_the_valence_band_top_percent": {"H 1s": 80, "Br 4p": 4, "the rest": 16}, "shares_within_0.3_eV_of_the_conduction_band_bottom_percent": {"H 1s": 1, "Br 4p": 1, "Cl 3p": 1, "the rest": 97}, "shares_of_the_highest_filled_state_percent": {"H 1s": 89, "Br 4p": 2, "the rest": 9}, "shares_of_the_lowest_empty_state_percent": {"Cl 3p": 1, "the rest": 99}}, "ground_state": {"method": "r²SCAN+rVV10", "program": "our DFT code", "energy_above_hull_meV_per_atom": 28, "magnetic_order": "none"}, "notes_on_the_results": {"notes": ["The highest energy at which K 3p holds most of the states is −12.45 eV, and the next band begins 9.65 eV above that.", "The rest of the states lies in shells that aren't named, such as most elements' outer s, or in no orbital, as between the atoms. At the conduction-band bottom it is so large that the named shells are a poor description. Most metals' empty p shells aren't projected on, so their neighbours' counts and shares take in part of that weight."]}, "run_times": {"this_property": ["Our DFT code, r²SCAN+rVV10 single point with density of states (16 atoms, 4×4×4 k-mesh, 8×8×8 k-mesh for the density of states): 32 s on 16 vCPUs (Intel Xeon)."]}}